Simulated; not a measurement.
{"formula": "GeTe", "space_group": "Pnma", "property": "surface energy and band edges", "of": {"face": "(1 0 1)", "termination": "Ge, with Ge at 1.12 Å beneath it as cut"}, "method": {"name": "r²SCAN+rVV10 on a slab, with HSE06 for the band edges that are marked so", "program": "dft", "known_error": "In our tests on ten faces, ionisation energies were on average 0.4 eV off in HSE06 and 0.8 in r²SCAN, and up to 1.1 and 1.7 too low (MgO), and seven faces' affinities 0.3 and 0.4 eV off on average, and up to 0.9 and 1.2; the surface energy is untested."}, "notes": ["Layers, chains or molecules can stay where the learned potential left them, with forces under the limit, so the outer atoms' moves are unsure.", "The cut isn't flat, but goes round some atoms.", "The cut breaks 3.8 Ge–Te (2.74 Å) bonds per nm², besides 15.2 Ge–Te (3.48 Å) contacts, for the two new faces together.", "The slab is bare and stoichiometric. A learned potential (PET-OMat) chose its cut and starting positions, from which r²SCAN+rVV10 relaxed it, with its middle held. A reconstruction may have been missed.", "The values leave out spin–orbit coupling."], "caution": "Some of these results are doubtful; see the notes after them.", "values": {"surface_energy_J_per_m2": 0.37, "ionisation_energy_eV": 4.56, "electron_affinity_eV": 4.26, "ionisation_energy_hse06_eV": 4.6, "electron_affinity_hse06_eV": 4.06, "gap_at_face_eV": 0.3, "tensile_surface_stress_averaged_over_directions_N_per_m": 0.7, "outer_atoms_move_out_from_slab_middle_A": {"Ge": -0.8}}, "measured": ["Measured on GeTe (R3m): electron affinity 4.2 eV (2e+20 carriers per cm³, from Al-Al2O3-GeTe junction, tunnelling)."], "structure": {"cell": {"a": 11.815, "b": 4.14, "c": 4.635}, "sites": [["Ge", "4c", 0.1299, 0.25, 0.0945], ["Te", "4c", 0.358, 0.25, 0.9925]], "relaxed_in": "r²SCAN+rVV10", "starting_structure": "a calculated one from the Materials Project", "slab": {"atoms": 40, "thickness_A": 21.6, "surface_cell": {"a": 4.14, "b": 12.69, "gamma": 90.0}}}, "ground_state": {"method": "r²SCAN+rVV10", "program": "dft", "energy_above_hull_meV_per_atom": 57, "magnetic_order": "none"}, "notes_on_the_results": {"notes": ["Relaxing forms new Ge–Te bonds of 2.85 Å in place of severed ones.", "It moves Ge atoms by up to 1.1 Å, so the values are of a face that has rearranged, and may no longer end as it was cut.", "The remaining notes are on the crystal's structure and ground state.", "Started from a learned potential's guess instead, DFT relaxes the crystal into another form, with space group Pnma and 26.71 Å³ per atom, which is 15 meV per atom lower.", "The crystal lies 57 meV per atom above another structure of this formula, one from Alexandria in space group R-3m.", "Another structure of this formula, one from the Materials Project in space group R3m, lies 32 meV per atom below the crystal.", "In r²SCAN+rVV10, a gap as narrow as this crystal's is often half the real one, or less."]}, "run_times": {"this_property": ["The learned potential PET-OMat, first guess at the structure, which DFT may not use (8 atoms): 10 s on 4 vCPUs (Intel Xeon).", "The learned potential PET-OMat, screening and relaxations of candidate slabs, 3 runs (at most 128 atoms): from 52 s (1 face) to 2.2 min (12 faces) on 16 vCPUs, summing to 4.0 min.", "r²SCAN+rVV10 relaxation in a fixed cell (8 atoms, 30 k-points, cell with vacuum, 4 steps): 9 s on 4 vCPUs (Intel Xeon 6975P-C).", "r²SCAN+rVV10 relaxation in a fixed cell, 5 runs (cell with vacuum): from 16 s (16 atoms, 30 k-points, 7 steps) to 68 s (40 atoms, 12 k-points, 5 steps) on 16 vCPUs (AMD EPYC), summing to 3.6 min.", "r²SCAN+rVV10 single point, 7 runs: from 5 s (8 atoms, 147 k-points) to 44 s (24 atoms, 8 k-points, cell with vacuum) on 4 vCPUs (AMD EPYC), summing to 2.1 min.", "r²SCAN+rVV10 single point, 5 runs (cell with vacuum): from 10 s (16 atoms, 49 k-points) to 36 s (40 atoms, 21 k-points) on 16 vCPUs (AMD EPYC), summing to 1.9 min.", "r²SCAN+rVV10 single point with band energies, 3 runs (cell with vacuum): from 16 s (16 atoms, 49 k-points, bands at 33 k-points) to 1.8 min (40 atoms, 21 k-points, bands at 21 k-points) on 16 vCPUs (AMD EPYC), summing to 3.0 min.", "r²SCAN+rVV10 single point with band energies, 2 runs (8 atoms, bands at 1 k-point): 9 s (72 k-points) and 11 s (96 k-points) on 4 vCPUs (AMD EPYC).", "HSE06 single point with band energies (8 atoms, 72 k-points, bands at 5 k-points): 32 s on 16 vCPUs (Intel Xeon).", "HSE06 single point, 3 runs (cell with vacuum): from 54 s (8 atoms, 16 k-points) to 25 min (24 atoms, 8 k-points) on 16 vCPUs (AMD EPYC), summing to 37 min.", "Together these used 13 vCPU-hours.", "These runs were for 3 cuts of its faces together."]}}